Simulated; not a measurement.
{"formula": "Ba3La3ScTe8", "space_group": "R-3m", "property": "plasma frequency and Fermi velocity", "method": {"name": "r²SCAN+rVV10", "program": "The DFT code and BoltzTraP2 26.3.1", "known_error": "In our tests on 28 metals, its plasma frequencies missed the measured ones by 13% in the median and were mostly too high, most of all in the magnets Fe and FeSn, at 1.7 and 2.6 times the measured."}, "notes": ["BoltzTraP2 interpolated the bands from 288 irreducible k-points. The sums over the Fermi surface are at 300 K, without spin–orbit coupling. The plasma frequency is Drude's, unscreened. All electrons are taken to have one mean free path λ, which isn't calculated. Correlations that make electrons heavier are left out."], "values": {"plasma_frequency_eV": 2.47, "rms_fermi_velocity_1e5_m_per_s": 5.03, "resistivity_times_mean_free_path_1e-16_ohm_m2": 40.8, "lowest_plasma_frequency_eV": 2.45, "highest_plasma_frequency_eV": 2.49, "resistivity_times_mean_free_path_along_best_axis_1e-16_ohm_m2": 40.3, "resistivity_times_mean_free_path_along_worst_axis_1e-16_ohm_m2": 41.0}, "structure": {"cell": {"a": 9.199, "c": 23.971}, "sites": [["Ba", "9d", 0.5, 0, 0.5], ["La", "9e", 0.5, 0, 0], ["Sc", "3a", 0, 0, 0], ["Te", "6c", 0, 0, 0.2562], ["Te", "18h", 0.157, 0.843, 0.0717]], "relaxed_in": "r²SCAN+rVV10", "starting_structure": "a calculated one from the Alexandria database"}, "ground_state": {"method": "r²SCAN+rVV10", "program": "dft", "energy_above_hull_meV_per_atom": 64, "magnetic_order": "none"}, "notes_on_the_results": {"notes": ["The plasma frequency is 2.49 eV in the ab plane and 2.45 along c, with a root mean square of 2.47. On their own k-mesh, these sums have 0.36 states per eV and atom at the Fermi level.", "The resistivity times λ is 41.0 × 10⁻¹⁶ Ω m² in the ab plane and 40.3 along c, with a harmonic mean of 40.8.", "The remaining notes are on the crystal's structure and ground state.", "The ground state's Fermi level lies about 0.7 eV above a gap of about 1.3 eV, with 2 electrons between them for every 15 atoms."]}, "run_times": {"this_property": ["r²SCAN+rVV10 single point with band energies, 7 runs (15 atoms, 108 k-points): from 10 s (bands at 19 k-points) to 60 s (bands at 320 k-points) on 16 vCPUs (AMD EPYC), summing to 4.3 min.", "BoltzTraP2, band interpolation and Boltzmann transport, 4 runs (15 atoms, 4 bands): from 2 s (19 irreducible k-points) to 2 s (288 irreducible k-points) on 4 vCPUs (Intel Xeon), summing to 8 s.", "Together these used 69 vCPU-minutes."]}}